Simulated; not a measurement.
{"formula": "Rb4RuH6", "space_group": "R-3c", "property": "electric field gradients and quadrupole couplings", "method": {"name": "r²SCAN", "program": "dft", "known_error": "In our tests on 74 crystals, 83 quadrupole couplings of various elements lay typically 10% from the measured ones, and within 25% four times in five, though small ones can be far off."}, "notes": ["The gradients are for atoms at rest. Vzz is the tensor's principal value of largest size. A coupling is the size of eQVzz/h, for the isotope's tabulated quadrupole moment Q (Stone, IAEA, INDC(NDS)-0833, 2021). A site's number counts its element's sites in the structure's order.", "Our tests had no ²H."], "structure": {"cell": {"a": 10.548, "c": 13.595}, "sites": [["Rb", "6a", 0, 0, 0.25], ["Rb", "18e", 0.3664, 0, 0.25], ["Ru", "6b", 0, 0, 0], ["H", "36f", 0.0147, 0.1442, 0.4254]], "relaxed_in": "r²SCAN", "starting_structure": "a guess, made by putting other elements into another crystal's structure, and relaxing or resizing it with learned potentials"}, "values": {"sites": {"Rb1": {"Vzz_1e21_V_per_m2": -22.1, "asymmetry": 0.0, "Vzz_axis": "along c", "isotope": "87Rb", "quadrupole_coupling_size_MHz": 71.4, "highest_NQR_line_MHz": 35.7}, "Rb2": {"Vzz_1e21_V_per_m2": -12.9, "asymmetry": 0.19, "Vzz_axis": "at 31° to the line to its nearest atom, an H", "isotope": "87Rb", "quadrupole_coupling_size_MHz": 41.7, "highest_NQR_line_MHz": 21.0}, "Ru": {"Vzz_1e21_V_per_m2": -0.26, "asymmetry": 0.0, "isotope": "101Ru", "quadrupole_coupling_size_MHz": 2.92, "highest_NQR_line_MHz": 0.876}, "H": {"Vzz_1e21_V_per_m2": 0.77, "asymmetry": 0.06, "isotope": "2H", "quadrupole_coupling_size_MHz": 0.053, "highest_NQR_line_MHz": 0.041}}}, "ground_state": {"method": "r²SCAN", "program": "dft", "energy_above_hull_meV_per_atom": 40, "magnetic_order": "none"}, "notes_on_the_results": {"notes": ["The remaining notes are on the crystal's structure and ground state.", "At its size, the gap in r²SCAN is typically 20 to 40% too narrow, by our tests, and can be under half the real one."]}, "run_times": {"this_property": ["r²SCAN single point with electric field gradients (22 atoms, 108 k-points): 16 s on 4 vCPUs (Intel Xeon)."]}}